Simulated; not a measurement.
{"formula": "Mg2ScUN4", "space_group": "P2/m", "property": "orbital make-up of the electronic states", "method": {"name": "r²SCAN, with Löwdin's projections of the states", "program": "our DFT code", "known_error": "In our tests on 61 crystals, our DFT code and VASP agreed within 0.05 eV on a centre and 1 point on a share nine times in ten, but another choice of orbitals often changes a share by 10 to 60% of itself, and typically moves a centre by 0.1 eV, or by 0.3 for an early metal's d and 0.7 for a metal's p."}, "notes": ["Our DFT code projects the states on free atoms' orbitals, made orthogonal by Löwdin's method, and our own script averages over energy, so counts and shares are approximate.", "A shell's centre is the mean energy of the middle 80% of its filled states, over all its element's atoms, and its marks are the means around their 10% and 90% points. Its count includes its share of the bonds, so a formally empty shell has one too.", "What a shell has below the lowest energy that is counted, as in the 2s bands of N, O and F, is left out, so its count can be short.", "Energies are from the valence-band top, and states are counted down to −12 eV. A shell may have gaps between its marks, so its centre is a mean and needn't be a level. Weight in a distant band can pull a mark far out, and the centre too.", "In reality the 5f states of U are much changed by spin–orbit coupling and by correlation, which are left out, so their figures are only a rough guide.", "The shares of the highest filled and the lowest empty state are means over any states that are degenerate with them. Those within 0.3 eV can differ, since a flatter band nearby can outweigh that state.", "The rest of the states lies in shells that aren't named, such as most elements' outer s, or in no orbital, as between the atoms. Most metals' empty p shells aren't projected on, so their neighbours' counts and shares take in part of that weight.", "The d shells of Sc and U are wide enough to take in part of the neighbours' states, so their weight in the filled states can be too high.", "The remaining notes are on the crystal's structure and ground state.", "A partly filled 5f shell has several states in r²SCAN, and a calculation can end in one that is up to 0.1 eV per atom above the lowest, with another gap and another ranking of the magnetic orders. In our tests against measurement, r²SCAN bound U₂N₃ too strongly, by 0.12 to 0.15 eV per atom, though it had UN's formation energy right.", "The ground state's moments on uranium are the spins alone, without the orbital moments that spin–orbit coupling brings. The real moments on uranium, and their order, may be quite different, or they may vanish.", "r²SCAN puts the filled 5f levels of uranium too high and the empty ones too low, so the real gap may be much wider than r²SCAN's.", "With spin–orbit coupling a gap in r²SCAN is usually too narrow, so it needn't be nearer the real one than the gap without.", "r²SCAN can choose the wrong magnetic order, or give one to a crystal that really has none."], "structure": {"cell": {"a": 5.447, "b": 3.325, "c": 5.613, "beta": 108.64}, "sites": [["Mg", "1a", 0, 0, 0], ["Mg", "1f", 0, 0.5, 0.5], ["Sc", "1e", 0.5, 0.5, 0], ["U", "1g", 0.5, 0, 0.5], ["N", "2m", 0.2663, 0, 0.7495], ["N", "2n", 0.2562, 0.5, 0.2511]], "relaxed_in": "r²SCAN", "starting_structure": "a calculated one from the Alexandria database"}, "values": {"filled_shells": {"Sc 3d": {"electrons_per_atom": 1.3, "centre_eV": -3.24, "lower_mark_eV": -5.0, "upper_mark_eV": -1.8}, "U 6d": {"electrons_per_atom": 1.9, "centre_eV": -4.19, "lower_mark_eV": -5.5, "upper_mark_eV": -2.5}, "U 5f": {"electrons_per_atom": 2.7, "centre_eV": -1.63, "lower_mark_eV": -3.9, "upper_mark_eV": 0.0}, "N 2p": {"electrons_per_atom": 4.2, "centre_eV": -3.15, "lower_mark_eV": -5.0, "upper_mark_eV": -1.6}}, "shares_within_0.3_eV_of_the_valence_band_top_percent": {"U 5f": 94, "N 2p": 3, "Sc 3d": 2, "the rest": 1}, "shares_within_0.3_eV_of_the_conduction_band_bottom_percent": {"U 5f": 74, "Sc 3d": 12, "U 6d": 7, "N 2p": 4, "the rest": 4}, "shares_of_the_highest_filled_state_percent": {"U 5f": 96, "N 2p": 2, "Sc 3d": 1, "the rest": 1}, "shares_of_the_lowest_empty_state_percent": {"U 5f": 75, "U 6d": 13, "Sc 3d": 6, "N 2p": 3, "the rest": 3}}, "ground_state": {"method": "r²SCAN", "program": "our DFT code", "energy_above_hull_meV_per_atom": 31, "magnetic_order": "antiferromagnetic"}, "run_times": {"this_property": ["Our DFT code, r²SCAN single point with density of states (16 atoms, 100 k-points, 1,089-point k-mesh for the density of states, spin-polarised): 2.1 min on 16 vCPUs (Intel Xeon)."]}}